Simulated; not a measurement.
{"formula": "La4Ir2Pd", "space_group": "C2/m", "property": "optical response and colour of a metal", "method": {"name": "r²SCAN", "program": "dft", "known_error": "In our tests on 21 metals, its reflectance near 633 nm missed the measured one by 4 percentage points in the median, but by 19 to 28 in copper, TiN and AuAl₂, and in an earlier test by 38 in VN."}, "notes": ["The spectrum is that of independent particles, without local fields or spin–orbit coupling. The free electrons' damping isn't calculated, but taken as 0.1 eV. The transitions between bands are smeared by 0.1 eV, and their lifetimes, which would smooth peaks and dips, are left out.", "A reflectance is a flat surface's at normal incidence, and the colour is that of its mirror reflection in daylight. They and ε are means over polarisations. The film is free-standing and has that mean ε, and the sunlight is AM1.5G. The sphere is far smaller than the wavelength, and a value for a range is a mean over photon energy. The dip is the lowest clear local minimum from 390 to 750 nm, and its place is only rough.", "r²SCAN misplaces the f levels of La, so the transitions from or to them are unreliable.", "The lowest plasmon is taken as the first energy at which ε₁ rises through zero with an ε₂ under 2, or under 5 if that zero is sharp. The strongest peak of energy loss can lie far higher. Over 8 eV ε₁ often grazes zero, so the plasmon can be many eV wide, and another zero could have counted. Its energy hasn't been tested against measurement."], "values": {"unscreened_plasma_energy_of_free_electrons_eV": 3.5, "least_unscreened_plasma_energy_over_polarisations_eV": 3.33, "polarisation_of_plasmon_and_onset": "in the direction in which the crystal conducts best", "lowest_plasmon_eV": 10.64, "interband_onset_eV": null, "reflectance_percent": {"450 nm": 39, "550 nm": 39, "633 nm": 47, "650 nm": 49}, "permittivity_at_633_nm": {"ε1": -0.64, "ε2": 12}, "dip_in_reflectance": {"wavelength_nm": 500, "reflectance_percent": 37}, "interband_ε2": {"0.5 eV": 31, "0.75 eV": 26, "1 eV": 28, "1.25 eV": 24, "1.5 eV": 19, "2 eV": 12, "3 eV": 13, "5 eV": 7.7}, "plasmonic_quality_−ε1/ε2_at_633_nm": 0.05, "colour_CIELAB": {"L*": 70, "a*": 6, "b*": 2, "C*": 7}, "sunlight_absorbed_by_an_opaque_piece_percent": 49, "daylight_through_a_10_nm_film_percent": 39, "width_of_hyperbolic_range_eV": 0.0, "absorption_of_a_small_sphere_in_water_um2_per_um3": {"400 to 700 nm": 16, "700 to 1350 nm": 6.8}, "mean_interband_ε2_from_800_to_2500_nm": 26}, "structure": {"cell": {"a": 14.674, "b": 4.378, "c": 7.429, "beta": 120.14}, "sites": [["La", "4i", 0.1431, 0, 0.7962], ["La", "4i", 0.3727, 0, 0.6886], ["Ir", "4i", 0.2331, 0, 0.2344], ["Pd", "2a", 0, 0, 0]], "relaxed_in": "r²SCAN", "starting_structure": "a calculated one from the Alexandria database"}, "ground_state": {"method": "r²SCAN", "program": "dft", "energy_above_hull_meV_per_atom": 20, "magnetic_order": "none"}, "notes_on_the_results": {"notes": ["The free electrons' plasma energy is 3.50 eV (3.8 at 44° from c, 3.4 along b and 3.3 at 14° from a). The plasmon is given for light polarised in the direction in which the crystal conducts best. That polarisation's ε₁ first rises through zero at 0.75 eV, but with an ε₂ of 23 that is too damped to count as a plasmon. The lowest zero that is sharp, or has little loss, is the plasmon at 10.64 eV.", "Up to 8 eV, the mean ε₂ of the transitions between bands has a local peak of 14 at 3.7 eV. For light polarised in the direction in which the crystal conducts best, the ε₂ of the transitions between bands is already over 1 at 0.3 eV, the lowest energy that is looked at, so no onset is given. A clear window, in which it stays under 1 just above the plasmon, is looked for only where the plasmon lies under 5 eV.", "At 633 nm, by axis, ε is −3.1 + 12i at 7° from a, 0.45 + 12i along b and 0.74 + 14i nearly perpendicular to the ab plane. Depending on the polarisation, the reflectance runs from 44 to 51%, a contrast of 7 points.", "The absorption of a small sphere of it in water has no strong, clear peak between 0.5 and 5 eV, but rises to 70 μm² per μm³ by 5 eV. The sphere's plasmon needs ε₁ near −3.5 and a small ε₂.", "From 0.65 eV to 1.31 eV, ε₁ is negative for one polarisation and positive for another, and that is the widest of several such stretches. But to count as hyperbolic it has to be larger in size than ε₂ in both, and no such range is 0.05 eV wide. Within that stretch it comes nearest at 0.78 eV, where ε is −5.8 + 24i at 4° from c and 7.6 + 31i nearly perpendicular to the bc plane."]}, "run_times": {"this_property": ["r²SCAN single point with independent-particle optics (7 atoms, 288 k-points, 144-point k-mesh for the optics, 170 bands, k·p interpolation between the k-points): 3.0 min on 4 vCPUs (AMD EPYC)."]}}